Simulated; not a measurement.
{"formula": "CeMgPd", "space_group": "P-62m", "property": "Bader charges", "method": {"name": "r²SCAN, with Bader's analysis of the density", "program": "our DFT code", "known_error": "In our tests on over 100 crystals, our DFT code's and VASP's mean charges of an element differed by 0.01 e in the median, and by about 0.3 e at most, in perchlorates, where our DFT code's match a calculation with all the electrons."}, "notes": ["Sites are numbered by element in the order of the structure's list, and are given only where an element's atoms differ by 0.05 e or more.", "A Bader charge is not an oxidation state: in a salt it's usually smaller, and in an alloy it also counts how the atoms share the space.", "Our own script averages the atoms' charges, and gives any maximum of the density on a bond between two like atoms of a non-metal or metalloid to those atoms.", "Electrons between the atoms, as in an electride, count as an atom's unless the density has a maximum there.", "The remaining notes are on the crystal's structure and ground state.", "r²SCAN leaves the 4f electron of trivalent Ce at the Fermi level, which can make an insulator a metal. A partly filled 4f shell has several states in r²SCAN, and a calculation can end in one that is up to 0.1 eV per atom above the lowest.", "r²SCAN can give a metal moments that are too large, or that the real one lacks, and can choose the wrong order."], "caution": "The crystal's structure or ground state is in some doubt; see the notes after the results.", "values": {"mean_charges_e": {"Ce": 1.25, "Mg": 1.25, "Pd": -2.5}, "charges_of_unlike_sites_e": {"Pd1": -3.11, "Pd2": -2.19}, "mean_basin_volumes_Å3": {"Ce": 23.8, "Mg": 9.2, "Pd": 36.8}}, "structure": {"cell": {"a": 7.712, "c": 4.069}, "sites": [["Ce", "3f", 0.4179, 0, 0], ["Mg", "3g", 0.7646, 0, 0.5], ["Pd", "1a", 0, 0, 0], ["Pd", "2d", "1/3", "2/3", 0.5]], "relaxed_in": "r²SCAN", "starting_structure": "a measured one from the Crystallography Open Database"}, "ground_state": {"method": "r²SCAN", "program": "our DFT code", "energy_above_hull_meV_per_atom": 0, "magnetic_order": "ferromagnetic", "kind_of_order_is_decided_in_this_method": false}, "notes_on_the_results": {"notes": ["The remaining notes are on the crystal's structure and ground state.", "The magnetic order is undecided, since the runs disagree on how the lowest states rank.", "The magnetic order is in doubt, since the runs that ranked the orders may have filled the orbitals differently.", "An earlier run with moments ended about 33 meV per atom below the ground state that is given, in a state of the electrons that the final runs didn't find again. So the crystal's energy is probably too high by about that, and the differences between its magnetic orders are in doubt."]}, "run_times": {"this_property": ["Our DFT code, r²SCAN single point with Bader charges (9 atoms, 588 k-points, spin-polarised): 5.0 min on 4 vCPUs (AMD EPYC)."]}}